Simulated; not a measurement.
{"formula": "RbBeP", "space_group": "Pnma", "property": "spin–orbit splittings at the band edges", "method": {"name": "r²SCAN with spin–orbit coupling", "program": "dft", "known_error": "In our tests on 11 semiconductors with no atom heavier than tellurium, r²SCAN's split-off energies were typically 5% under the measured ones (in Carrier and Wei, arXiv:cond-mat/0403409), while its gaps are usually too narrow, and its spin splittings have had only one test against measurement (Sakano et al., arXiv:1205.3005)."}, "notes": ["The bands, and so the gap, were made self-consistent with spin–orbit coupling, with no atom moved.", "The crystal has an inversion, which with time reversal keeps every level twofold, so no band's spins are split.", "Coordinates of k are in the reciprocal axes of the conventional cell.", "The remaining notes are on the crystal's structure and ground state.", "The gap in r²SCAN+rVV10 is typically 20 to 30% too narrow, by our tests."], "structure": {"cell": {"a": 6.196, "b": 3.727, "c": 12.577}, "sites": [["Rb", "4c", 0.0936, 0.25, 0.1611], ["Be", "4c", 0.0626, 0.25, 0.4654], ["P", "4c", 0.3655, 0.25, 0.8939]], "relaxed_in": "r²SCAN+rVV10", "starting_structure": "a calculated one from the Open Quantum Materials Database"}, "values": {"r²SCAN_gap_without_the_coupling_eV": 2.36, "r²SCAN_gap_with_the_coupling_eV": 2.36, "valence_top_at": "Γ", "conduction_bottom_at": "zone-boundary point k = (0, 0.5, 0.5)", "valence_spin_splitting_meV": 0, "valence_spin_splitting_coefficient_α_eV_Å": 0, "conduction_spin_splitting_meV": 0, "conduction_spin_splitting_coefficient_α_eV_Å": 0}, "ground_state": {"method": "r²SCAN+rVV10", "program": "dft", "energy_above_hull_meV_per_atom": 0, "magnetic_order": "none"}, "notes_on_the_results": {"notes": ["Without the coupling, neither edge is a threefold level that lies clear of the other bands, so no split-off energy is given."]}, "run_times": {"this_property": ["r²SCAN single point, 2 runs (12 atoms): 5 s (30 k-points) and 10 s (150 k-points) on 4 vCPUs (AMD EPYC).", "r²SCAN single point with band energies (12 atoms, 30 k-points, bands at 79 k-points): 9 s on 16 vCPUs (AMD EPYC).", "r²SCAN single point with band energies (12 atoms, 30 k-points, bands at 25 k-points): 7 s on 4 vCPUs (AMD EPYC).", "r²SCAN+SOC single point with band energies (12 atoms, 30 k-points, with a search for the band edges over many further k-points): 11 s on 16 vCPUs (AMD EPYC).", "Together these used 6.8 vCPU-minutes."]}}